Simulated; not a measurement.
{"formula": "Mg2CoO4", "space_group": "Fd-3m", "property": "altermagnetism and spin splitting", "method": {"name": "r²SCAN+U (U = 2.3 eV on Co)", "program": "dft", "known_error": "Its classing of a given order agreed with a second analysis for all 137 antiferromagnets in our tests, so it is as sure as the calculated order and structure."}, "notes": ["These values belong to the calculated collinear order, which may well not be the real one, and another order would have others.", "In the calculated order, spins are opposed in half of the Co–Co pairs at 3.60 Å. The real crystal's pattern can be another.", "The remaining notes are on the crystal's structure and ground state.", "In our tests on oxides, the gap in r²SCAN with a U missed measured ones by 0.5 eV on average, and was about as often too wide as too narrow.", "r²SCAN+U can choose the wrong magnetic order, or give one to a crystal that really has none."], "structure": {"origin_choice": 2, "cell": {"a": 8.315}, "sites": [["Mg", "16c", 0, 0, 0], ["Co", "8b", 0.375, 0.375, 0.375], ["O", "32e", 0.2488, 0.2488, 0.2488]], "relaxed_in": "r²SCAN+U (U = 2.3 eV on Co)", "starting_structure": "a calculated one from the Open Quantum Materials Database"}, "values": {"is_altermagnet": false, "largest_spin_moment_within_a_sphere_μB": 3.06}, "ground_state": {"method": "r²SCAN+U", "program": "dft", "energy_above_hull_meV_per_atom": 138, "magnetic_order": "antiferromagnetic"}, "notes_on_the_results": {"notes": ["It isn't an altermagnet, since a translation takes one spin's atoms to the other's, which makes the two spins' bands the same at every k-point. None of the orders that were searched is one."]}}